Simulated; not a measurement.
{"formula": "CeThTiN4", "space_group": "Cmcm", "property": "relaxed structure and formation energy", "method": {"name": "r²SCAN", "program": "our DFT code", "known_error": "On compounds other than oxides and halides in our tests, it missed measured formation enthalpies by 0.06 eV per atom and volumes by 1.6% on average. Its competing phases and elements may have used any of our builds. Put on one zero, their energies agreed within 0.13 meV per atom in nine of ten, but about one magnetic run in fifty ended in another state."}, "notes": ["A learned potential took the relaxation's first steps, and DFT finished it. No distortion of lower symmetry was looked for, except any that an order of spins or orbitals brings, so the crystal may be unstable against one.", "The values with spin–orbit coupling rest on a further run, with no atom moved. All the others leave it out. In our tests on ThN and ThTe, the coupling raised the formation energy by 0.01 eV per atom in our DFT code, but by 0.06 and 0.03 in VASP.", "The hull is built from a list of measured and predicted phases of these elements, in the same method. Most of those were relaxed by a learned potential and then loosely by DFT, which in a few left the potential's cell as it was.", "In our tests the cohesive energies of 22 transition metals missed by 0.4 eV per atom on average, and a compound carries its elements' errors in proportion.", "In our tests the cohesive energies of Th to Cm missed by up to 1 eV per atom.", "A label such as N1 counts that element's sites, in the structure's order.", "The formation energy is relative to fcc Ce, fcc Th, ω-Ti (lower in r²SCAN than its usual form) and N₂ molecules.", "Our list of phases has no other structure of this formula, so none was compared.", "Thorium has no stable isotope, so this crystal is radioactive."], "caution": "Some of these results are doubtful; see the notes after them.", "values": {"formation_energy_eV_per_atom": -1.713, "energy_above_hull_meV_per_atom": 34, "cohesive_energy_eV_per_atom": 6.53, "band_gap_eV": 0.38, "gap_is_direct": false, "least_direct_gap_eV": 0.43, "density_g_per_cm3": 8.35, "volume_Å3_per_atom": 13.52, "magnetic_order": "none", "formation_energy_with_spin_orbit_eV_per_atom": -1.713, "band_gap_with_spin_orbit_eV": 0.34, "least_direct_gap_with_spin_orbit_eV": 0.36, "dimensions_of_bonding": 3, "is_polar": false, "nearest_neighbours_Å": {"Ti–N": 1.96, "Ce–N": 2.15, "Th–N": 2.32}, "neighbours": {"Ce": "9 N (1 at 2.15 and 8 at 2.65 to 2.82 Å), 4 Ti (2 at 3.24 and 2 at 3.35 Å), 7 Th (1 at 3.47, 2 at 3.85 and 4 at 3.92 Å) and 2 Ce at 3.80 Å", "Th": "9 N at 2.32 to 2.82 Å, 4 Ti (2 at 3.21 and 2 at 3.30 Å), 7 Ce (1 at 3.47, 2 at 3.85 and 4 at 3.92 Å) and 2 Th at 3.92 Å", "Ti": "6 N (4 at 1.96, 1 at 2.04 and 1 at 2.33 Å), 4 Th (2 at 3.21 and 2 at 3.30 Å) and 4 Ce (2 at 3.24 and 2 at 3.35 Å) [TiN₆ octahedron, uneven bonds]", "N1": "1 Ti at 2.04 Å, 3 Th (1 at 2.32 and 2 at 2.81 Å) and 2 Ce at 2.79 Å", "N2": "3 Ce (1 at 2.15 and 2 at 2.82 Å), 1 Ti at 2.33 Å and 2 Th at 2.82 Å", "N3": "2 Ti at 1.96 Å (180° apart), 2 Th at 2.59 Å and 2 Ce at 2.65 Å"}, "shortest_distances_of_other_pairs_Å": {"Ti–Ti": 3.93}, "lowest_mixture_of_other_formulas": [{"formula": "Th2TiN4", "space_group": "Cmce", "share_of_atoms": 0.5, "formation_energy_eV_per_atom": -1.843, "structure_is_from": "Alexandria"}, {"formula": "Ce3Ti2N6", "space_group": "I4/mmm", "share_of_atoms": 0.393, "formation_energy_eV_per_atom": -1.763, "structure_is_from": "Alexandria"}, {"formula": "Ce3N4", "space_group": "R-3m", "share_of_atoms": 0.083, "formation_energy_eV_per_atom": -1.582, "structure_is_by_analogy": true}, {"formula": "N2", "space_group": "Pa-3", "share_of_atoms": 0.024, "formation_energy_eV_per_atom": -0.016, "structure_is_from": "the Materials Project"}], "energy_above_that_mixture_meV_per_atom": 34}, "structure": {"cell": {"a": 5.533, "b": 12.312, "c": 5.557}, "sites": [["Ce", "4c", 0, 0.1055, 0.25], ["Th", "4c", 0, 0.3877, 0.25], ["Ti", "4c", 0, 0.7422, 0.25], ["N", "4c", 0, 0.5762, 0.25], ["N", "4c", 0, 0.9312, 0.25], ["N", "8d", 0.25, 0.25, 0]], "relaxed_in": "r²SCAN", "before_relaxation": {"source": "a calculated one from the Alexandria database", "space_group": "Cmcm", "cell": {"a": 5.553, "b": 12.335, "c": 5.577}, "sites": [["Ce", "4c", 0, 0.1062, 0.25], ["Th", "4c", 0, 0.3879, 0.25], ["Ti", "4c", 0, 0.7433, 0.25], ["N", "4c", 0, 0.5757, 0.25], ["N", "4c", 0, 0.9306, 0.25], ["N", "8d", 0.25, 0.25, 0]]}}, "notes_on_the_results": {"notes": ["With a gap as narrow as this crystal's, r²SCAN can put the wrong valley lowest, as it does in Ge.", "Through its 9 N, Ce shares faces with 5 Th and 4 Ti, edges with 2 Ce and 2 Th, and corners with 8 Ce and 1 Ti. Through its 9 N, Th shares faces with 5 Ce and 4 Ti, edges with 2 Ce and 2 Th, and corners with 8 Th and 1 Ti. Through its 6 N, Ti shares faces with 4 Ce and 4 Th, and corners with 1 Ce, 1 Th and 4 Ti (Ti–N–Ti 180°).", "No moments survive from a start with parallel spins.", "The band gap is indirect, from Γ to the zone-boundary point k = (0, 1, 0). The least direct gap lies at the zone-boundary point k = (0, 1, 0). Here k is in the reciprocal axes of the conventional cell.", "Spin–orbit coupling changes the gap by at most a third, and on average narrows the direct gaps by under a third of the least one, so the bands are taken not to be inverted by it.", "In r²SCAN, a gap as narrow as this crystal's is often half the real one, or less."]}, "run_times": {"relaxation_and_ground_state": ["The learned potential PET-MAD, first guess at the structure, which DFT may not use (14 atoms): 13 s on 4 vCPUs (AMD EPYC).", "Our DFT code, r²SCAN single point, 6 runs (14 atoms): from 10 s (72 k-points, light settings) to 37 s (288 k-points) on 4 vCPUs (Intel Xeon), summing to 2.3 min.", "Our DFT code, r²SCAN relaxation (14 atoms, 120 k-points, 7 steps): 15 s on 16 vCPUs (Intel Xeon).", "Our DFT code, r²SCAN single point with band energies (14 atoms, 144 k-points, bands at 127 k-points): 5 s on 16 vCPUs (AMD EPYC).", "Our DFT code, r²SCAN single point with band energies (14 atoms, 144 k-points, bands at 8 k-points): 27 s on 4 vCPUs (Intel Xeon).", "Our DFT code, r²SCAN+SOC single point with band energies, 2 runs (14 atoms, 72 k-points): 23 s (bands at 9 k-points) and 23 s (with a search for the band edges over many further k-points) on 16 vCPUs (Intel Xeon).", "Together these used 29 vCPU-minutes."]}}